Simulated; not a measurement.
{"formula": "Bi2ZnFeO6", "space_group": "R3", "property": "Bader charges", "method": {"name": "r²SCAN+U (U = 2.5 eV on Fe), with Bader's analysis of the density", "program": "our DFT code", "known_error": "In our tests on over 100 crystals, our DFT code's and VASP's mean charges of an element differed by 0.01 e in the median, and by about 0.3 e at most, in perchlorates, where our DFT code's match a calculation with all the electrons."}, "notes": ["Sites are numbered by element in the order of the structure's list, and are given only where an element's atoms differ by 0.05 e or more.", "A Bader charge is not an oxidation state: in a salt it's usually smaller, and in an alloy it also counts how the atoms share the space.", "Our own script averages the atoms' charges, and gives any maximum of the density on a bond between two like atoms of a non-metal or metalloid to those atoms.", "The values leave out spin–orbit coupling.", "The remaining notes are on the crystal's structure and ground state.", "In our tests on oxides, the gap in r²SCAN with a U missed measured ones by 0.5 eV on average, and was about as often too wide as too narrow.", "r²SCAN+U can choose the wrong magnetic order, or give one to a crystal that really has none."], "caution": "The crystal's structure or ground state is in some doubt; see the notes after the results.", "structure": {"cell": {"a": 5.564, "c": 14.193}, "sites": [["Bi", "3a", 0, 0, 0], ["Bi", "3a", 0, 0, 0.4926], ["Zn", "3a", 0, 0, 0.2193], ["Fe", "3a", 0, 0, 0.7141], ["O", "9b", 0.0723, 0.7097, 0.2794], ["O", "9b", 0.0902, 0.3484, 0.7766]], "relaxed_in": "r²SCAN+U (U = 2.5 eV on Fe)", "starting_structure": "a calculated one from the Alexandria database"}, "values": {"mean_charges_e": {"Bi": 2.05, "Zn": 1.37, "Fe": 1.89, "O": -1.23}, "charges_of_unlike_sites_e": {"Bi1": 2.13, "Bi2": 1.97}, "mean_basin_volumes_Å3": {"Bi": 17.0, "Zn": 9.1, "Fe": 7.8, "O": 12.7}}, "ground_state": {"method": "r²SCAN+U", "program": "our DFT code", "energy_above_hull_meV_per_atom": 88, "magnetic_order": "antiferromagnetic", "kind_of_order_is_decided_in_this_method": false}, "notes_on_the_results": {"notes": ["The remaining notes are on the crystal's structure and ground state.", "The magnetic order is undecided, since the states that were compared may fill their orbitals differently.", "In its magnetic order, a distortion strains the crystal by up to 0.5% and shifts atoms by up to 0.02 Å, which is averaged out in the structure that is given."]}, "run_times": {"this_property": ["Our DFT code, r²SCAN+U single point with Bader charges (20 atoms, 200 k-points, spin-polarised): 1.9 min on 16 vCPUs (AMD EPYC)."]}}